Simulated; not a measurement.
{"material": "amorphous SiO₂/largely crystalline HfO₂ with an oxide layer of 50% Al and 50% Ta", "family": "dipole layers between amorphous silica and largely crystalline hafnia", "design": {"dopant": "Ta", "codopant": "Al", "share": 50}, "added_cations_1e14_per_cm2": {"Al": 3.63, "Ta": 3.63}, "method": "Learned potentials made this structure. NEP89 quenched the two films, and PET-MAD relaxed them, and then, with every mass set to 25 u, melted the middle of the stack at 5000 K, held it at 3200 K for 4.5 ps, cooled it to 1400 K in 9 ps and then to 100 K, and relaxed it. r²SCAN at 500 eV (PAW, Γ point, dipole correction) then relaxed it for up to 12 steps, towards 0.12 eV/Å. Atoms tagged 0 stayed where the potentials put them, and those tagged 2 moved as one body. The undoped stacks' and crystalline oxides' values were calculated beforehand in the DFT code, with the same PAW files. A threshold shift is the vacuum step of a blank, which is the same stack with a layer of HfO₂, less this stack's.", "check_against_measurements": "This method missed its check: for six elements, differences between mean shifts were 0.32 V off, where 0.25 was allowed and predicting no change gives 0.44. That supports a large change's direction, and not its size. The other quantities are unchecked. Measured with Al alone, in other stacks: +40 mV for each 10¹⁴/cm² (Suarez-Segovia et al., IEEE Electron Device Letters), and +0.12 V for 0.56 nm of its oxide (Zheng et al., IEEE Transactions on Electron Devices, 2022).", "limits": "There is no silicon channel, gate metal or fixed charge, and the layer was put at the interface by hand. The potentials have no explicit long-range electrostatics. PET-MAD's energies favour large dipoles more than r²SCAN's do, so it probably exaggerates differences between layers. The slab's free faces can set its gap. The melt's height is fixed by an assumed volume for each oxide, which the added thickness mostly repeats.", "note": "This is one small glass. Its step scatters from glass to glass by 0.6 to 1.2 V, depending on the layer, so only the mean of many is a prediction. A state's shares are as the DFT code divides it among the atoms, and another division would give other shares.", "zero_of_the_shifts": "The blank only adds HfO₂ to HfO₂, which should shift nothing, yet its vacuum step lies 0.26 ± 0.05 V from that of the stack with no layer, for an unknown cause. So the zero of these shifts is unsure by about that much, and those from the blank were mostly more negative than the measured ones.", "threshold_shift_of_all_cells_V": {"mean": 0.101, "standard_error": 0.066, "cells": 125, "mean_from_the_stack_with_no_layer": 0.368}, "r2SCAN": {"vacuum_step_hafnia_less_silica_eV": -0.505, "slab_gap_eV": 3.883, "highest_filled_state_shares": {"O": 0.95, "Si": 0.0, "Hf": 0.05, "Ta": 0.0, "Al": 0.0}, "lowest_empty_state_shares": {"O": 0.42, "Si": 0.07, "Hf": 0.13, "Ta": 0.38, "Al": 0.0}, "threshold_shift_V": -1.139, "largest_force_left_eV_per_angstrom": 0.059, "dopants": {"Al": {"effective_coordination_number": 3.94, "oxygen_bond_angstrom": 1.767, "share_of_its_oxygens_on_Si": 0.47, "share_of_its_oxygens_on_Hf": 0.47}, "Ta": {"effective_coordination_number": 5.02, "oxygen_bond_angstrom": 1.947, "share_of_its_oxygens_on_Si": 0.26, "share_of_its_oxygens_on_Hf": 0.53}}, "Si_O_Si_bridges": 41, "oxygens_on_one_Si": 13, "O_O_bonds": 0}, "structure_from_the_learned_potentials": {"cell_angstrom": [10.5, 10.5, 29.0], "elements": "O O O O O O Si Si Si O O O Si O Si Si Si Si O O O O O Si O O O Si O O Si O O O Si O O O Si O O Si O O O O O Si Si O Si O O O O O Si O O Si O Si O Si Si Si O O Si O O O O Hf Hf O Hf Hf O O Hf O O O Hf O O O O O O O Hf O Hf O O O O O Hf Hf O O O Hf Hf Hf O Hf O Hf O O O Hf O Hf O O O O O Hf O O O O O Hf O O Hf O Hf O O O Hf O O Hf Hf O O O Ta O Al O O O Al Ta O O Ta O O Al Al O Ta O O O O O", "tags": "110011000000110100011000011101011011011011000001000010111000010101010111122221121222212121222121212221222112111121121212212111122212111111112212111111111111111111111111", "positions_angstrom": [[0.05, 8.707, 11.432], [3.097, 5.678, 10.46], [2.245, 6.961, 5.894], [9.739, 0.756, 5.108], [1.292, 0.922, 11.173], [6.312, 10.423, 10.465], [4.377, 3.445, 6.676], [8.325, 4.834, 6.456], [2.793, 5.748, 6.823], [3.972, 4.904, 6.043], [1.731, 2.239, 8.746], [9.006, 8.667, 5.435], [7.419, 10.197, 14.508], [4.056, 1.761, 17.896], [6.05, 4.673, 8.684], [7.519, 0.522, 11.434], [5.438, 9.182, 6.512], [8.047, 7.608, 6.232], [8.058, 1.578, 6.878], [3.166, 4.906, 12.845], [4.175, 8.071, 10.354], [2.16, 9.079, 7.645], [0.265, 2.458, 6.684], [9.608, 6.411, 8.467], [4.755, 3.789, 8.236], [7.03, 4.0, 9.81], [4.514, 9.203, 12.914], [0.084, 10.219, 10.975], [3.973, 8.956, 5.837], [0.099, 4.757, 14.652], [6.451, 1.424, 6.756], [7.311, 2.096, 11.587], [2.648, 7.441, 12.369], [10.213, 9.863, 7.315], [2.31, 5.915, 11.879], [0.76, 5.745, 11.812], [1.187, 9.284, 5.237], [5.55, 6.068, 9.316], [4.783, 5.136, 12.738], [9.506, 5.06, 7.569], [9.373, 6.357, 10.032], [4.156, 7.948, 12.019], [5.422, 9.258, 8.155], [1.712, 4.614, 7.294], [3.032, 2.526, 6.562], [6.487, 8.022, 6.106], [5.645, 2.652, 6.044], [4.055, 6.627, 9.564], [9.346, 2.083, 6.018], [3.34, 6.514, 8.135], [2.411, 8.58, 6.109], [6.914, 4.845, 7.303], [3.011, 3.505, 15.299], [8.411, 7.38, 7.841], [0.913, 10.065, 9.458], [9.079, 0.314, 10.864], [2.099, 0.941, 9.704], [0.404, 7.352, 8.238], [8.251, 6.157, 5.519], [1.647, 2.975, 7.317], [6.047, 0.08, 5.952], [2.242, 7.634, 16.288], [5.942, 1.275, 8.289], [7.07, 3.702, 11.431], [10.173, 9.781, 5.694], [5.297, 0.062, 9.177], [8.738, 3.546, 5.534], [3.666, 0.478, 9.576], [0.667, 8.96, 8.259], [5.525, 4.015, 11.872], [1.317, 0.486, 16.02], [7.179, 1.13, 15.177], [7.227, 6.838, 18.377], [2.036, 4.434, 22.36], [9.033, 4.428, 22.366], [0.284, 0.292, 22.068], [0.289, 7.017, 23.461], [7.181, 2.895, 19.732], [5.73, 3.159, 16.208], [7.287, 5.543, 22.081], [7.594, 8.497, 19.694], [7.287, 0.294, 22.075], [5.538, 5.874, 23.892], [0.268, 3.014, 21.877], [3.785, 1.764, 23.461], [1.306, 3.15, 16.998], [2.034, 0.624, 23.878], [0.305, 5.956, 18.402], [5.533, 3.062, 23.846], [2.335, 4.333, 20.157], [2.044, 8.317, 23.824], [3.803, 8.266, 21.873], [0.28, 1.766, 23.46], [6.895, 9.386, 17.946], [3.794, 7.019, 23.461], [9.196, 3.834, 17.171], [9.04, 8.314, 23.838], [5.307, 5.007, 14.254], [2.04, 5.877, 23.884], [2.027, 3.064, 23.827], [5.539, 9.679, 22.357], [0.481, 0.784, 19.971], [9.036, 0.619, 23.886], [3.788, 0.294, 22.066], [5.544, 8.316, 23.836], [5.514, 0.316, 18.548], [3.499, 8.522, 19.683], [5.539, 4.428, 22.369], [2.208, 7.804, 17.937], [3.72, 2.855, 19.688], [1.789, 9.55, 20.286], [2.96, 1.593, 16.25], [5.53, 0.619, 23.884], [5.625, 9.346, 20.186], [2.164, 1.667, 19.825], [7.283, 1.765, 23.468], [0.396, 10.032, 18.312], [9.035, 9.678, 22.359], [1.888, 7.036, 20.207], [9.042, 5.872, 23.89], [3.793, 3.015, 21.88], [8.725, 4.297, 20.195], [3.791, 5.541, 22.076], [7.588, 7.995, 16.491], [5.482, 1.662, 20.075], [5.554, 4.213, 20.201], [9.403, 1.316, 16.524], [9.026, 3.062, 23.844], [7.281, 3.012, 21.883], [2.037, 9.683, 22.353], [9.171, 9.67, 20.227], [0.285, 5.54, 22.075], [2.29, 5.72, 18.741], [9.077, 7.069, 19.98], [0.29, 8.033, 19.517], [9.788, 2.049, 19.142], [0.859, 8.373, 15.817], [4.241, 6.719, 19.34], [8.887, 5.408, 18.6], [7.097, 4.219, 18.183], [0.283, 8.265, 21.875], [7.291, 7.019, 23.468], [5.594, 5.552, 18.575], [7.293, 8.263, 21.878], [9.117, 6.821, 13.017], [6.289, 9.103, 15.06], [10.352, 9.89, 16.496], [8.19, 6.358, 15.526], [10.27, 2.525, 17.527], [3.508, 8.158, 15.485], [9.278, 8.347, 17.543], [4.092, 0.469, 15.202], [1.444, 4.397, 15.71], [7.689, 2.597, 16.323], [5.142, 6.654, 12.289], [7.958, 3.722, 14.892], [4.602, 4.532, 15.896], [7.104, 1.667, 18.078], [7.505, 10.278, 12.893], [4.478, 9.356, 14.666], [10.03, 6.962, 11.538], [8.707, 9.466, 15.278], [8.888, 5.297, 14.066], [8.105, 4.48, 12.394], [3.903, 4.405, 18.006], [2.261, 5.916, 16.279], [3.947, 9.702, 18.203], [5.362, 6.096, 16.648]]}, "structure_after_r2SCAN": {"cell_angstrom": [10.5, 10.5, 29.0], "elements": "O O O O O O Si Si Si O O O Si O Si Si Si Si O O O O O Si O O O Si O O Si O O O Si O O O Si O O Si O O O O O Si Si O Si O O O O O Si O O Si O Si O Si Si Si O O Si O O O O Hf Hf O Hf Hf O O Hf O O O Hf O O O O O O O Hf O Hf O O O O O Hf Hf O O O Hf Hf Hf O Hf O Hf O O O Hf O Hf O O O O O Hf O O O O O Hf O O Hf O Hf O O O Hf O O Hf Hf O O O Ta O Al O O O Al Ta O O Ta O O Al Al O Ta O O O O O", "tags": "110011000000110100011000011101011011011011000001000010111000010101010111122221121222212121222121212221222112111121121212212111122212111111112212111111111111111111111111", "positions_angstrom": [[0.022, 8.7, 11.45], [3.056, 5.645, 10.424], [2.245, 6.961, 5.894], [9.739, 0.756, 5.108], [1.282, 0.899, 11.179], [6.291, 10.384, 10.436], [4.377, 3.445, 6.676], [8.325, 4.834, 6.456], [2.793, 5.748, 6.823], [3.972, 4.904, 6.043], [1.731, 2.239, 8.746], [9.006, 8.667, 5.435], [7.318, 10.076, 14.43], [3.91, 1.624, 17.769], [6.05, 4.673, 8.684], [7.492, 0.479, 11.399], [5.438, 9.182, 6.512], [8.047, 7.608, 6.232], [8.058, 1.578, 6.878], [3.13, 4.866, 12.794], [4.135, 8.044, 10.328], [2.16, 9.079, 7.645], [0.265, 2.458, 6.684], [9.608, 6.411, 8.467], [4.755, 3.789, 8.236], [7.043, 3.95, 9.754], [4.458, 9.178, 12.853], [0.066, 10.207, 10.975], [3.973, 8.956, 5.837], [0.004, 4.635, 14.538], [6.451, 1.424, 6.756], [7.25, 2.047, 11.558], [2.609, 7.398, 12.33], [10.213, 9.863, 7.315], [2.265, 5.877, 11.843], [0.715, 5.717, 11.789], [1.187, 9.284, 5.237], [5.546, 6.053, 9.334], [4.75, 5.078, 12.665], [9.506, 5.06, 7.569], [9.358, 6.369, 10.026], [4.114, 7.91, 11.984], [5.422, 9.258, 8.155], [1.712, 4.614, 7.294], [3.032, 2.526, 6.562], [6.487, 8.022, 6.106], [5.645, 2.652, 6.044], [4.041, 6.596, 9.564], [9.346, 2.083, 6.018], [3.34, 6.514, 8.135], [2.411, 8.58, 6.109], [6.914, 4.845, 7.303], [2.909, 3.394, 15.142], [8.411, 7.38, 7.841], [0.894, 10.057, 9.458], [9.062, 0.304, 10.845], [2.088, 0.943, 9.713], [0.404, 7.352, 8.238], [8.251, 6.157, 5.519], [1.647, 2.975, 7.317], [6.047, 0.08, 5.952], [2.114, 7.516, 16.154], [5.942, 1.275, 8.289], [7.012, 3.644, 11.367], [10.173, 9.781, 5.694], [5.281, 0.061, 9.165], [8.738, 3.546, 5.534], [3.65, 0.476, 9.565], [0.667, 8.96, 8.259], [5.449, 3.981, 11.727], [1.225, 0.358, 15.883], [7.052, 1.002, 15.087], [7.088, 6.71, 18.26], [1.887, 4.277, 22.215], [8.884, 4.271, 22.221], [0.135, 0.135, 21.924], [0.14, 6.86, 23.316], [7.033, 2.769, 19.593], [5.61, 3.016, 16.075], [7.138, 5.386, 21.936], [7.456, 8.355, 19.578], [7.138, 0.137, 21.93], [5.39, 5.716, 23.748], [0.12, 2.857, 21.732], [3.636, 1.607, 23.316], [1.202, 3.034, 16.862], [1.885, 0.467, 23.733], [0.174, 5.804, 18.252], [5.384, 2.905, 23.701], [2.197, 4.182, 20.004], [1.895, 8.16, 23.68], [3.654, 8.109, 21.728], [0.132, 1.608, 23.315], [6.774, 9.248, 17.825], [3.645, 6.862, 23.316], [9.075, 3.684, 17.049], [8.891, 8.158, 23.693], [5.32, 4.873, 14.147], [1.891, 5.72, 23.739], [1.879, 2.907, 23.682], [5.391, 9.522, 22.212], [0.353, 0.649, 19.849], [8.887, 0.462, 23.741], [3.64, 0.137, 21.922], [5.395, 8.158, 23.691], [5.381, 0.175, 18.41], [3.359, 8.386, 19.532], [5.39, 4.271, 22.224], [2.065, 7.679, 17.798], [3.583, 2.707, 19.55], [1.642, 9.401, 20.136], [2.846, 1.486, 16.111], [5.382, 0.462, 23.739], [5.477, 9.215, 20.044], [2.049, 1.508, 19.729], [7.134, 1.608, 23.323], [0.271, 9.929, 18.17], [8.886, 9.521, 22.214], [1.748, 6.892, 20.059], [8.893, 5.715, 23.745], [3.644, 2.858, 21.735], [8.58, 4.153, 20.043], [3.642, 5.384, 21.931], [7.481, 7.878, 16.398], [5.345, 1.52, 19.934], [5.417, 4.082, 20.053], [9.3, 1.183, 16.384], [8.878, 2.905, 23.699], [7.132, 2.855, 21.738], [1.889, 9.526, 22.208], [9.02, 9.532, 20.082], [0.137, 5.383, 21.93], [2.152, 5.573, 18.609], [8.946, 6.925, 19.836], [0.155, 7.89, 19.365], [9.702, 1.922, 18.992], [0.736, 8.244, 15.662], [4.096, 6.583, 19.192], [8.755, 5.281, 18.463], [6.959, 4.082, 18.016], [0.134, 8.108, 21.73], [7.143, 6.862, 23.323], [5.452, 5.426, 18.435], [7.144, 8.106, 21.733], [9.045, 6.76, 13.007], [6.189, 8.978, 14.963], [10.249, 9.774, 16.365], [8.101, 6.2, 15.504], [10.169, 2.391, 17.382], [3.395, 8.039, 15.362], [9.18, 8.21, 17.415], [4.017, 0.363, 15.123], [1.355, 4.281, 15.58], [7.571, 2.485, 16.215], [5.094, 6.612, 12.255], [7.859, 3.588, 14.76], [4.501, 4.402, 15.755], [6.99, 1.533, 17.95], [7.46, 10.19, 12.822], [4.386, 9.253, 14.607], [9.987, 6.946, 11.557], [8.607, 9.342, 15.168], [8.792, 5.199, 14.017], [8.038, 4.442, 12.305], [3.785, 4.274, 17.84], [2.146, 5.808, 16.122], [3.828, 9.555, 18.042], [5.239, 5.971, 16.51]]}, "run_times": ["melt and quench of 2 cells with the learned potential PET-MAD, 64 runs (168 atoms): 2,241 to 5,120 s each on 4 vCPUs (AMD EPYC, Intel Xeon).", "r²SCAN relaxation, 128 runs (168 atoms): 85 to 1,260 s each on 16 vCPUs (AMD EPYC, Intel Xeon).", "HSE06 single point, 3 runs (168 atoms): 426 to 1,190 s each on 16 vCPUs (AMD EPYC, Intel Xeon)."]}